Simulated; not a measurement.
{"formula": "Zr2Fe3Al", "space_group": "P6_3/mmc", "property": "magnetic moments under pressure", "method": {"name": "r²SCAN, from cells of slightly less and more volume with the shape and atoms relaxed, at 0 K", "program": "dft", "known_error": "In our tests of r²SCAN on three strongly magnetic metals, the net moment's fall with pressure was within 12% of the measured one in two of them, but three times too small in YFe₂, and in 29 crystals whose d ln m/d ln V was 1 or more, another meta-GGA found no magnetic order in half, and typically differed by a factor of two in the rest."}, "notes": ["The remaining notes are on the crystal's structure and ground state.", "r²SCAN can give a metal moments that are too large, or that the real one lacks, and can choose the wrong order."], "caution": "The crystal's structure or ground state is in some doubt; see the notes after the results.", "structure": {"cell": {"a": 5.054, "c": 8.291}, "sites": [["Zr", "4f", "1/3", "2/3", 0.0638], ["Fe", "6h", 0.8288, 0.6576, 0.25], ["Al", "2a", 0, 0, 0]], "relaxed_in": "r²SCAN", "starting_structure": "a calculated one from the Materials Project"}, "values": {"log_moment_slope_with_log_volume": 1.44, "hydrostatic_bulk_modulus_GPa": 128}, "ground_state": {"method": "r²SCAN", "program": "dft", "energy_above_hull_meV_per_atom": 0, "magnetic_order": "antiferromagnetic"}, "notes_on_the_results": {"notes": ["With 2% less and more volume (steps of 0.02 in ln V), and the shape and atoms relaxed, in the same magnetic order, the pressure changes by +2.68 and −2.45 GPa, which is a bulk modulus of 128 GPa. Each 1% of volume changes a by 0.32% and c by 0.36%.", "The integral of the spin density's size, which is 1.55 μB per atom, changes by −2.90% when squeezed and by +2.87% when stretched, so d ln m/d ln V is 1.44.", "The remaining notes are on the crystal's structure and ground state.", "Learned potentials relaxed some other structures of this formula and put them higher, and DFT didn't calculate them, so one may still be lower.", "In its magnetic order, a distortion shifts atoms by up to 0.02 Å, which is averaged out in the structure that is given."]}, "run_times": {"this_property": ["r²SCAN relaxation in a fixed cell, 5 runs (24 atoms, 300 k-points, spin-polarised): from 50 s (2 steps) to 3.5 min (4 steps) on 16 vCPUs (Intel Xeon), summing to 8.5 min."]}}